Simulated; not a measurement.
{"formula": "SrEr2O4", "space_group": "Pnma", "property": "lattice thermal conductivity", "of": {"temperature_K": 300}, "method": {"name": "the phonons' Boltzmann equation with three-phonon, four-phonon and isotope scattering, and wave-like tunnelling between branches, on forces from r²SCAN", "program": "Our DFT code, phono3py 4.13 and FourPhonon 1.3, with our own scripts for the force constants", "known_error": "In our test of r²SCAN near 300 K on 44 crystals that are bonded in three dimensions, it lay typically 13% above single crystals' measured values and 50% above polycrystals', and one in ten was off by a factor of 2."}, "notes": ["The crystal is taken as perfectly ordered, and any mixing of its elements on one kind of site, as in a solid solution, would usually lower the conductivity, and greatly if their masses differ widely.", "The conductivity is a mean over directions, for the perfect lattice as it is at 0 K, whether or not that survives to this temperature.", "The force constants were fitted to the forces in 50 randomly displaced supercells, with Born charges found by perturbation theory in our DFT code with r²SCAN.", "The strongest bonds set the cubic forces' share, which says little of a loosely held atom.", "The carriers' medians are weighted by the heat that each mode carries, and that of the free path needn't be the product of the other two. These medians follow whichever modes still carry the heat, so more scattering can raise them.", "The carriers' speed along a direction is only its part that way, and the figures that name no direction are of the mean.", "Branches are counted from the lowest at each wavevector.", "The phonons' mesh has 195 wavevectors, and a listed mode's share of the heat is that of all its equivalent wavevectors together. The modes nearest Γ also stand for the longer waves that the mesh misses, so their shares, and those of the lowest frequencies, depend on the mesh.", "Tunnelling between branches is in the conductivity, and is left out of the shares of the heat and of the medians.", "The 4f levels of Er, which scatter phonons and hold heat in a real crystal, are left out.", "An element's sites are numbered in the order in which the structure lists them.", "Wavevectors q are in the reciprocal axes of the conventional cell.", "Our tests of these vibrations against measurement had no crystal with a partly filled 4f shell in the core.", "The remaining notes are on the crystal's structure and ground state.", "Er is calculated as trivalent, with its 4f electrons held in the core, so their moment and levels are left out. Its PAW file is pslibrary's, regenerated with an added f projector that was set by agreement with VASP.", "The gap in r²SCAN is usually too narrow, but the 4f levels that are left out, above all Pr's and Tb's, can really lie inside a wide gap, and make the real one narrower still."], "values": {"conductivity_W_per_m_K": 5.5, "conductivity_by_axis_W_per_m_K": {"a": 3.6, "b": 9.3, "c": 3.5}, "isotopically_pure_conductivity_W_per_m_K": 5.5, "conductivity_in_100_nm_grains_W_per_m_K": 3.8, "conductivity_by_axis_within_one_100_nm_grain_W_per_m_K": {"a": 2.5, "b": 6.7, "c": 2.3}, "frequency_below_which_heat_is_carried_in_100_nm_grains_cm-1": {"50%": 83, "90%": 163}, "percent_of_heat_by_the_lowest_three_branches_in_100_nm_grains": 36, "lattice_thermal_diffusivity_mm2_per_s": 2.2, "isochoric_heat_capacity_MJ_per_m3_K": 2.45, "heat_carriers": {"median_free_path_nm": 30, "median_speed_km_per_s": 2.6, "median_lifetime_ps": 10, "percent_of_heat_capacity_that_carries_half_the_heat": 1.0}, "heat_carriers_along_the_best_direction": {"median_speed_km_per_s": 2.1, "median_lifetime_ps": 6.6, "percent_of_heat_capacity_that_carries_half_the_heat": 1.5}, "heat_carriers_along_the_worst_direction": {"median_speed_km_per_s": 2.0, "median_lifetime_ps": 17, "percent_of_heat_capacity_that_carries_half_the_heat": 0.23}, "frequency_below_which_heat_is_carried_cm-1": {"50%": 62, "90%": 148}, "percent_of_heat_by_frequency_cm-1": {"0 to 40": 25, "40 to 60": 24, "60 to 80": 12, "80 to 100": 9, "100 to 120": 10, "120 to 140": 7, "140 to 160": 5, "160 to 180": 2, "over 180": 5}, "percent_of_heat_by_branch": {"1": 17, "2": 21, "3": 14, "4": 3, "5": 6, "6": 1, "7 to 84": 38}, "modes_that_carry_the_most_heat": [{"branch": 3, "at": "q = (0, 1/13, 0)", "equivalent_wavevectors": 2, "frequency_cm-1": 46, "speed_km_per_s": 5.8, "lifetime_ps": 51, "percent_of_heat": 6.3}, {"branch": 2, "at": "q = (1/5, 1/13, 1/3)", "equivalent_wavevectors": 8, "frequency_cm-1": 43, "speed_km_per_s": 3.0, "lifetime_ps": 31, "percent_of_heat": 3.4}, {"branch": 3, "at": "q = (1/5, 1/13, 0)", "equivalent_wavevectors": 4, "frequency_cm-1": 53, "speed_km_per_s": 5.3, "lifetime_ps": 19, "percent_of_heat": 3.2}, {"branch": 2, "at": "q = (0, 1/13, 1/3)", "equivalent_wavevectors": 4, "frequency_cm-1": 39, "speed_km_per_s": 2.9, "lifetime_ps": 48, "percent_of_heat": 3.0}, {"branch": 2, "at": "q = (1/5, 1/13, 0)", "equivalent_wavevectors": 4, "frequency_cm-1": 32, "speed_km_per_s": 3.1, "lifetime_ps": 33, "percent_of_heat": 1.9}, {"branch": 5, "at": "q = (0, 1/13, 1/3)", "equivalent_wavevectors": 4, "frequency_cm-1": 66, "speed_km_per_s": 4.8, "lifetime_ps": 11, "percent_of_heat": 1.9}, {"branch": 3, "at": "q = (1/5, 0, 0)", "equivalent_wavevectors": 2, "frequency_cm-1": 32, "speed_km_per_s": 4.8, "lifetime_ps": 27, "percent_of_heat": 1.8}, {"branch": 1, "at": "q = (0, 0, 1/3)", "equivalent_wavevectors": 2, "frequency_cm-1": 27, "speed_km_per_s": 2.7, "lifetime_ps": 49, "percent_of_heat": 1.8}], "heat_capacity_weighted_anharmonic_linewidth_percent_of_frequency": 2.3, "cubic_forces_at_classical_thermal_displacements_percent_of_harmonic": 15, "four_phonon_percent_of_heat_carrying_phonons_scattering": 7, "tunnelling_percent_of_conductivity": 7}, "structure": {"cell": {"a": 9.999, "b": 3.366, "c": 11.805}, "sites": [["Sr", "4c", 0.247, 0.25, 0.1502], ["Er", "4c", 0.0756, 0.25, 0.388], ["Er", "4c", 0.0777, 0.25, 0.8903], ["O", "4c", 0.0746, 0.25, 0.5768], ["O", "4c", 0.2893, 0.25, 0.828], ["O", "4c", 0.3762, 0.25, 0.52], ["O", "4c", 0.4837, 0.25, 0.2835]], "relaxed_in": "r²SCAN", "starting_structure": "a calculated one from the Materials Project"}, "ground_state": {"method": "r²SCAN", "program": "our DFT code", "energy_above_hull_meV_per_atom": 0, "magnetic_order_without_4f_moments": "none"}, "notes_on_the_results": {"notes": ["The conductivity would be 7% higher without four-phonon scattering, and 1% lower in the relaxation-time approximation.", "Our own correction for the longest sound waves, which phono3py's mesh samples poorly, gives 14% of the conductivity.", "The grains' walls are taken to scatter every phonon. The conductivity in grains includes 0.40 W/(m K) of tunnelling, which was calculated again with the walls' scattering added to the modes' widths. The values by axis within one grain include tunnelling.", "Tunnelling isn't calculated again for the mean values without four-phonon scattering and with one isotope of each element, but is held at 0.40 W/(m K).", "By the fitted force constants, the lowest optical mode at Γ is 59 cm⁻¹, moving the atoms mostly along b, with 84% of its kinetic energy on Er (84% on Er1); and the lowest mode of the waves that double the cell, at q = (0, 0, 1/2), is 39 cm⁻¹, moving the atoms mostly along a, with 70% of its kinetic energy on Er (37% on Er1 and 34% on Er2), 17% on Sr and 12% on O. Under 40 cm⁻¹ the fit can be off by tens of cm⁻¹, and can hide a weak instability. A mode can be low because its atoms are heavy, so these shares needn't show which atom is held most loosely.", "A separate calculation of its harmonic spectrum, by frozen waves, found no imaginary mode at its own wavevectors."]}, "run_times": {"this_property": ["Drawing of randomly displaced supercells: 2 s on 4 vCPUs (Intel Xeon).", "Our DFT code, r²SCAN single point, 54 runs: from 10 s (140 atoms, 1 k-point) to 52 s (140 atoms, 2 k-points) on 16 vCPUs (AMD EPYC), summing to 15 min.", "Our DFT code, r²SCAN DFPT permittivity and Born charges with their ground state (28 atoms, 24 k-points, 160-point k-mesh for the field's response in a reduced basis): 6.5 min on 16 vCPUs (AMD EPYC).", "phono3py and FourPhonon, phonon Boltzmann transport with three-phonon scattering and randomly sampled four-phonon processes, after a fit of force constants to given forces (28 atoms, 195 three-phonon q-points): 6.7 min on 16 vCPUs (Intel Xeon).", "Together these used 7.6 vCPU-hours."]}}